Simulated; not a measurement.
{"formula": "MoCr2Si6", "space_group": "C222", "property": "band gap under pressure", "method": {"name": "r²SCAN, from cells of slightly less and more volume with the shape and atoms relaxed, at 0 K", "program": "dft", "known_error": "In our tests of r²SCAN on nine mostly stiff crystals without moments, the gap's dE/d ln V was on average 1.0 eV from the measured one and its dE/dP 7 meV per GPa, though a soft crystal's error per GPa can be many times that."}, "notes": ["The remaining notes are on the crystal's structure and ground state.", "r²SCAN puts the magnetic metals Cr, Fe and Co too low in energy beside many of their compounds, so one that has been made can seem unstable, most of all where that element is among its competing phases.", "In an intermetallic compound, boride, carbide or silicide of a transition metal, the gap in r²SCAN can be too wide as well as too narrow."], "caution": "Some of these results are doubtful; see the notes after them.", "values": {"gap_slope_with_pressure_meV_per_GPa": 0.5, "gap_slope_with_log_volume_eV": -0.1, "least_direct_gap_slope_with_log_volume_eV": -1.17, "hydrostatic_bulk_modulus_GPa": 215}, "structure": {"cell": {"a": 4.468, "b": 7.693, "c": 6.399}, "sites": [["Mo", "2a", 0, 0, 0], ["Cr", "4k", 0.25, 0.25, 0.6649], ["Si", "4g", 0, 0.3335, 0], ["Si", "8l", 0.2442, 0.4154, 0.3392]], "relaxed_in": "r²SCAN", "starting_structure": "a calculated one from the Alexandria database"}, "ground_state": {"method": "r²SCAN", "program": "dft", "energy_above_hull_meV_per_atom": 48, "band_gap_eV": 0.43, "magnetic_order": "none"}, "notes_on_the_results": {"notes": ["With 2% less and more volume (steps of 0.02 in ln V), and the shape and atoms relaxed, the pressure changes by +4.50 and −4.11 GPa, which is a bulk modulus of 215 GPa. Each 1% of volume changes a by 0.36%, b by 0.35% and c by 0.29%.", "The r²SCAN gap changes by +2 meV when squeezed and by −2 meV when stretched, so dE/d ln V is −0.10 eV and dE/dP is 0.5 meV per GPa.", "The least direct gap changes by +24 meV when squeezed and by −23 meV when stretched, so its dE/d ln V is −1.17 eV and its dE/dP is 5.5 meV per GPa.", "A slope of under 1 eV in the volume is within the method's error, so even its sign is unsure."]}, "run_times": {"this_property": ["r²SCAN relaxation in a fixed cell, 6 runs (9 atoms, 360 k-points): from 7 s (1 step) to 12 s (4 steps) on 16 vCPUs (AMD EPYC), summing to 56 s.", "r²SCAN single point with band energies, 3 runs (9 atoms, 192 k-points, bands at 57 k-points): 9 to 11 s each on 4 vCPUs (AMD EPYC), summing to 30 s.", "Together these used 17 vCPU-minutes."]}}